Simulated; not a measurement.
{"formula": "C33H34BLiN2O6", "space_group": "P1", "property": "relaxed structure and formation energy", "method": {"name": "r²SCAN+rVV10", "program": "dft", "known_error": "On molecular and organic crystals with hydrogen in our tests, none with a Hubbard U, it put 14 formation energies 0.1 eV per atom below their measured enthalpies, and made volumes 5% too small, on average. Its competing phases and elements may have used any of our builds. Put on one zero, their energies agreed within 0.13 meV per atom in nine of ten, but about one magnetic run in fifty ended in another state."}, "notes": ["DFT took every step of the relaxation. No distortion of lower symmetry was looked for, except any that an order of spins or orbitals brings, so the crystal may be unstable against one.", "The hull is built from a list of measured and predicted phases of these elements, in the same method. Most of those were relaxed by a learned potential and then loosely by DFT, which in a few left the potential's cell as it was.", "The formation energy leaves out zero-point energy, which matters with so much hydrogen.", "An organic compound can lie far above the hull and still keep, since its bonds change only over high barriers.", "The groups are judged by their atoms' distances, and leave out bonds to metals.", "A label such as C1 counts that element's sites, in the structure's order.", "Our list of phases has no other structure of this formula, so none was compared.", "The gap in r²SCAN+rVV10 is typically 20 to 30% too narrow, by our tests."], "structure": {"cell": {"a": 6.158, "b": 11.182, "c": 11.245, "alpha": 112.15, "beta": 98.56, "gamma": 94.01}, "sites": [["Li", "1a", 0.0008, 0.0046, -0.0051], ["B", "1a", 0.3647, 0.9485, 0.1723], ["C", "1a", 0.0266, 0.0107, 0.5839], ["C", "1a", 0.0194, 0.4308, 0.1713], ["C", "1a", 0.0167, 0.462, 0.7269], ["C", "1a", 0.0407, 0.7928, 0.0859], ["C", "1a", 0.0342, 0.679, 0.9592], ["C", "1a", 0.1112, 0.8578, 0.337], ["C", "1a", 0.1834, 0.7801, 0.2074], ["C", "1a", 0.1962, 0.6421, 0.1983], ["C", "1a", 0.2304, 0.9651, 0.5718], ["C", "1a", 0.2255, 0.3917, 0.1953], ["C", "1a", 0.2106, 0.5498, 0.785], ["C", "1a", 0.2198, 0.6581, 0.9002], ["C", "1a", 0.2715, 0.8898, 0.4499], ["C", "1a", 0.2995, 0.1624, 0.3871], ["C", "1a", 0.3683, 0.3041, 0.8733], ["C", "1a", 0.3858, 0.1046, 0.9117], ["C", "1a", 0.4019, 0.6019, 0.2205], ["C", "1a", 0.4163, 0.4779, 0.2199], ["C", "1a", 0.391, 0.2886, 0.4729], ["C", "1a", 0.4064, 0.0941, 0.2863], ["C", "1a", 0.5918, 0.7043, 0.5969], ["C", "1a", 0.5993, 0.1579, 0.2739], ["C", "1a", 0.5886, 0.348, 0.4606], ["C", "1a", 0.6757, 0.0749, 0.1555], ["C", "1a", 0.6934, 0.1869, 0.839], ["C", "1a", 0.696, 0.2828, 0.3596], ["C", "1a", 0.8644, 0.9773, 0.4725], ["C", "1a", 0.8306, 0.4837, 0.7844], ["C", "1a", 0.8397, 0.5917, 0.8996], ["C", "1a", 0.9054, 0.9, 0.3495], ["C", "1a", 0.9301, 0.8189, 0.7448], ["C", "1a", 0.9581, 0.6615, 0.53], ["C", "1a", 1.0048, 0.5555, 0.1743], ["O", "1a", 0.1462, 0.91, 0.086], ["O", "1a", 0.2008, 0.1041, 0.9418], ["O", "1a", 0.3956, 0.8395, 0.211], ["O", "1a", 0.5513, 0.9601, 0.0984], ["O", "1a", 0.8274, 0.8822, 0.8288], ["O", "1a", 0.8293, 0.108, 0.1112], ["N", "1a", 0.4814, 0.1971, 0.8805], ["N", "1a", 0.8324, 0.7286, 0.6285], ["H", "1a", 0.0083, 0.3775, 0.6368], ["H", "1a", 0.1123, 0.8329, 0.7601], ["H", "1a", 0.1341, 0.6943, 0.5695], ["H", "1a", 0.1457, 0.1194, 0.3994], ["H", "1a", 0.2354, 0.2948, 0.1937], ["H", "1a", 0.2179, 0.3046, 0.9132], ["H", "1a", 0.3584, 0.9893, 0.6579], ["H", "1a", 0.3267, 0.2932, 0.7713], ["H", "1a", 0.307, 0.3423, 0.5508], ["H", "1a", 0.3567, 0.5337, 0.7407], ["H", "1a", 0.3699, 0.7278, 0.9443], ["H", "1a", 0.4311, 0.8563, 0.44], ["H", "1a", 0.4882, 0.0271, 0.9084], ["H", "1a", 0.4756, 0.3966, 0.9297], ["H", "1a", 0.5274, 0.6479, 0.6482], ["H", "1a", 0.5499, 0.6696, 0.2396], ["H", "1a", 0.5381, 0.6508, 0.4918], ["H", "1a", 0.5777, 0.4488, 0.2391], ["H", "1a", 0.5255, 0.7968, 0.6279], ["H", "1a", 0.6564, 0.4455, 0.5301], ["H", "1a", 0.6738, 0.181, 0.7383], ["H", "1a", 0.7055, 0.0131, 0.4791], ["H", "1a", 0.8128, 0.2724, 0.9021], ["H", "1a", 0.6785, 0.4162, 0.7389], ["H", "1a", 0.6939, 0.6092, 0.9443], ["H", "1a", 0.7565, 0.0999, 0.8437], ["H", "1a", 0.774, 0.8759, 0.2655], ["H", "1a", 0.8489, 0.3266, 0.3466], ["H", "1a", 0.843, 0.5853, 0.1572], ["H", "1a", 0.8706, 0.3625, 0.1497], ["H", "1a", 0.9275, 0.5562, 0.5016], ["H", "1a", 0.8699, 0.805, 0.0988], ["H", "1a", 0.9143, 0.6837, 0.4435], ["H", "1a", 0.996, 0.0707, 0.6795]], "relaxed_in": "r²SCAN+rVV10", "before_relaxation": {"source": "a measured one from the Crystallography Open Database", "space_group": "P1", "cell": {"a": 6.31, "b": 11.296, "c": 11.516, "alpha": 113.26, "beta": 97.63, "gamma": 94.94}, "sites": [["Li", "1a", 0, 0, 0], ["B", "1a", 0.3656, 0.9479, 0.1723], ["C", "1a", 0.0033, 0.0135, 0.5703], ["C", "1a", 0.0081, 0.4339, 0.1753], ["C", "1a", 0.0464, 0.4601, 0.7272], ["C", "1a", 0.0534, 0.7898, 0.0848], ["C", "1a", 0.0588, 0.6735, 0.9592], ["C", "1a", 0.1069, 0.8615, 0.3316], ["C", "1a", 0.182, 0.782, 0.2074], ["C", "1a", 0.1917, 0.6443, 0.1997], ["C", "1a", 0.2059, 0.9736, 0.5629], ["C", "1a", 0.2089, 0.3969, 0.1984], ["C", "1a", 0.2369, 0.5504, 0.7886], ["C", "1a", 0.2415, 0.6566, 0.9036], ["C", "1a", 0.253, 0.8991, 0.4466], ["C", "1a", 0.3148, 0.1676, 0.3858], ["C", "1a", 0.3691, 0.2958, 0.8776], ["C", "1a", 0.3788, 0.1, 0.9155], ["C", "1a", 0.3907, 0.6019, 0.2207], ["C", "1a", 0.393, 0.4826, 0.2202], ["C", "1a", 0.4125, 0.2917, 0.4729], ["C", "1a", 0.4196, 0.0955, 0.2834], ["C", "1a", 0.5789, 0.7177, 0.5953], ["C", "1a", 0.6086, 0.156, 0.272], ["C", "1a", 0.6117, 0.3471, 0.46], ["C", "1a", 0.6825, 0.0702, 0.1569], ["C", "1a", 0.6868, 0.1809, 0.8486], ["C", "1a", 0.7076, 0.2802, 0.3592], ["C", "1a", 0.8517, 0.9785, 0.4592], ["C", "1a", 0.8625, 0.4789, 0.7851], ["C", "1a", 0.8688, 0.5848, 0.8982], ["C", "1a", 0.9031, 0.9003, 0.3406], ["C", "1a", 0.9201, 0.8084, 0.7424], ["C", "1a", 0.9347, 0.6682, 0.52], ["C", "1a", 0.9992, 0.56, 0.1794], ["O", "1a", 0.1571, 0.9079, 0.0869], ["O", "1a", 0.1988, 0.0986, 0.9427], ["O", "1a", 0.3956, 0.8413, 0.2124], ["O", "1a", 0.5556, 0.9553, 0.0993], ["O", "1a", 0.8322, 0.8717, 0.832], ["O", "1a", 0.834, 0.0996, 0.1124], ["N", "1a", 0.4776, 0.19, 0.8844], ["N", "1a", 0.8133, 0.729, 0.6249], ["H", "1a", 0.0423, 0.3876, 0.6481], ["H", "1a", 0.0734, 0.8167, 0.7579], ["H", "1a", 0.0886, 0.6806, 0.5564], ["H", "1a", 0.1795, 0.1311, 0.3943], ["H", "1a", 0.2184, 0.3137, 0.1992], ["H", "1a", 0.2474, 0.3041, 0.9237], ["H", "1a", 0.3108, 0.9983, 0.6389], ["H", "1a", 0.3152, 0.2775, 0.7875], ["H", "1a", 0.3441, 0.3397, 0.5419], ["H", "1a", 0.363, 0.5386, 0.7511], ["H", "1a", 0.3702, 0.7178, 0.9441], ["H", "1a", 0.391, 0.8716, 0.4435], ["H", "1a", 0.4554, 0.0315, 0.9165], ["H", "1a", 0.4713, 0.3774, 0.9172], ["H", "1a", 0.5137, 0.6865, 0.6526], ["H", "1a", 0.5227, 0.6571, 0.2352], ["H", "1a", 0.5263, 0.6558, 0.5058], ["H", "1a", 0.5291, 0.4564, 0.2356], ["H", "1a", 0.5389, 0.8032, 0.6074], ["H", "1a", 0.6793, 0.4311, 0.5215], ["H", "1a", 0.6797, 0.0999, 0.7722], ["H", "1a", 0.7146, 0.0072, 0.4633], ["H", "1a", 0.7318, 0.2555, 0.8296], ["H", "1a", 0.7333, 0.418, 0.7456], ["H", "1a", 0.7426, 0.598, 0.9355], ["H", "1a", 0.7917, 0.1812, 0.9195], ["H", "1a", 0.7972, 0.8732, 0.2648], ["H", "1a", 0.8402, 0.3179, 0.3486], ["H", "1a", 0.8632, 0.588, 0.1685], ["H", "1a", 0.8787, 0.375, 0.157], ["H", "1a", 0.8795, 0.5747, 0.4753], ["H", "1a", 0.8998, 0.798, 0.0951], ["H", "1a", 0.9161, 0.709, 0.4592], ["H", "1a", 0.9691, 0.0646, 0.6515]]}}, "values": {"formation_energy_eV_per_atom": -0.253, "energy_above_hull_meV_per_atom": 174, "cohesive_energy_eV_per_atom": 5.04, "band_gap_eV": 3.74, "gap_is_direct": false, "least_direct_gap_eV": 3.77, "density_g_per_cm3": 1.35, "volume_Å3_per_atom": 9.12, "magnetic_order": "none", "covalent_groups_of_non_metals_per_formula_unit": {"C27H20BO4": 1, "C3H7NO": 2}, "dimensions_of_bonding": 1, "is_polar": true, "nearest_neighbours_Å": {"C–H": 1.08, "C–O": 1.23, "C–N": 1.33, "C–C": 1.38, "B–O": 1.46, "Li–O": 1.9}, "neighbours": {"Li": "4 O (1 at 1.90, 2 at 1.91 and 1 at 1.94 Å) [LiO₄ tetrahedron, angles 102 to 114°]", "B": "3 O (1 at 1.46, 1 at 1.47 and 1 at 1.54 Å) and 1 C at 1.62 Å", "C1, C2, C3, C9, C10, C11, C12, C13, C14, C17, C18, C19, C23, C26, C27, C28, C29, C30 and C33": "1 H at 1.08 to 1.09 Å and 2 C at 1.38 to 1.40 Å (C–C–C 117 to 121°)", "C4": "1 H at 1.09 Å, 1 O at 1.42 Å and 2 C at 1.50 and 1.57 Å", "C5, C6, C8 and C22": "3 C at 1.39 to 1.54 Å", "C7": "1 O at 1.41 Å and 3 C (1 at 1.52, 1 at 1.54 and 1 at 1.57 Å)", "C15, C21, C25 and C32": "3 H at 1.09 to 1.10 Å and 1 N at 1.45 Å", "C16 and C31": "1 H at 1.10 Å, 1 O at 1.24 Å and 1 N at 1.33 to 1.34 Å (O–C–N 124°)", "C20": "2 C at 1.39 and 1.40 Å (118° apart) and 1 B at 1.62 Å", "C24": "2 O at 1.23 and 1.32 Å (123° apart) and 1 C at 1.47 Å", "O1": "1 C at 1.42 Å, 1 B at 1.47 Å (C–O–B 110°) and 1 Li at 1.91 Å", "O2, O5 and O6": "1 C at 1.23 to 1.24 Å and 1 Li at 1.90 to 1.94 Å", "O3 and O4": "1 C at 1.32 to 1.41 Å and 1 B at 1.46 to 1.54 Å (C–O–B 107 to 112°)", "N1 and N2": "3 C at 1.33 to 1.45 Å", "H1, H2, H3, H4, H5, H6, H7, H8, H9, H10, H11, H12, H13, H14, H15, H16, H17, H18, H19, H20, H21, H22, H23, H24, H25, H26, H27, H28, H29, H30, H31, H32, H33 and H34": "1 C at 1.08 to 1.10 Å"}, "lowest_mixture_of_other_formulas": [{"formula": "C", "share_of_atoms": 0.364}, {"formula": "CH4", "space_group": "I-43m", "share_of_atoms": 0.325, "formation_energy_eV_per_atom": -0.258, "structure_is_from": "the Materials Project"}, {"formula": "NH3·H2O", "space_group": "Pbca", "share_of_atoms": 0.182, "formation_energy_eV_per_atom": -0.675}, {"formula": "LiB(OH)4", "space_group": "Pbca", "share_of_atoms": 0.13, "formation_energy_eV_per_atom": -1.693, "structure_is_from": "the Materials Project"}], "energy_above_that_mixture_meV_per_atom": 174}, "measured": ["The calculation began from the structure of COD 4121200 (Journal of the American Chemical Society, 2013, doi:10.1021/ja407764u)."], "notes_on_the_results": {"notes": ["Through its 4 O, Li shares a corner with 1 B. Through its 3 O, B shares a corner with 1 Li. That count leaves out C and N.", "The strongest bonds, judged by their lengths, form chains, and the shortest contact between those is H–H at 2.14 Å. Between atoms other than H it is C–C at 3.36 Å.", "The formation energy is relative to bcc Li, α-rhombohedral B, graphite, O₂ molecules, N₂ molecules and H₂ molecules.", "No moments survive from a start with parallel spins.", "The band gap is indirect, from the zone-boundary point k = (0.5, 0.5, −0.5) to the zone-boundary point k = (0, 0.5, 0). The least direct gap lies at the zone-boundary point k = (0, 0.5, 0). Here k is in the reciprocal axes of the conventional cell."]}, "run_times": {"relaxation_and_ground_state": ["The learned potential PET-MAD, first guess at the structure, which DFT may not use (77 atoms): 2.5 min on 4 vCPUs (AMD EPYC).", "r²SCAN+rVV10 single point, 2 runs (77 atoms, 16 k-points, spin-polarised): 30 to 39 s each on 16 vCPUs (AMD EPYC).", "r²SCAN+rVV10 relaxation, 6 runs (77 atoms): from 24 s (16 k-points, 2 steps) to 2.0 min (16 k-points, 20 steps) on 16 vCPUs, summing to 7.2 min.", "r²SCAN+rVV10 single point with band energies, 3 runs (77 atoms, 16 k-points): from 26 s (bands at 15 k-points) to 78 s (bands at 82 k-points) on 16 vCPUs (AMD EPYC), summing to 2.7 min.", "Together these used 3.1 vCPU-hours."]}}